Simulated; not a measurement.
{"material": "amorphous Zn₅₀Ge₃₀In₂₀ oxide", "nominal_atomic_percent": {"Ge": 12.5, "In": 8.33, "O": 58.33, "Zn": 20.83}, "how_its_cells_were_made": "The learned potential PET-MAD-S 1.6 cooled 6 melts of about 97 atoms (starting temperature 3300 to 3600 K) at 73 to 80 K/ps, with its pressure corrected to DFT's, to 45% of their starting temperature, and then to 300 K in a few ps. VASP, in r²SCAN+rVV10 without spin, then relaxed each glass's atoms and volume at 0 K. Springs kept the hot anions from pairing. So fast a quench leaves more disorder than a real glass has, and the composition may really crystallise or unmix.", "cell": "Number 3 of 6. One cell's values scatter about the glass's.", "atoms_in_the_cell": {"Ge": 12, "In": 8, "O": 56, "Zn": 20}, "structure": {"method": "A learned potential's quench, last relaxed in r²SCAN+rVV10 by our DFT code.", "cubic_cell_side_angstrom": 10.804, "positions_angstrom": {"Ge": [[3.67, 7.31, 5.45], [2.19, 3.21, 8.56], [3.08, 7.51, 9.96], [5.71, 0.5, 1.01], [6.17, 0.17, 6.32], [0.49, 0.43, 8.37], [6.64, 3.31, 0.01], [10.23, 4.93, 8.0], [7.23, 8.83, 10.19], [9.66, 0.24, 2.88], [1.83, 10.35, 3.3], [1.4, 2.95, 0.75]], "In": [[8.3, 2.21, 7.99], [8.87, 7.67, 2.24], [9.65, 4.4, 4.56], [7.35, 4.82, 6.79], [6.13, 6.27, 3.96], [2.47, 10.64, 10.73], [4.81, 4.97, 8.49], [9.72, 0.02, 0.0]], "O": [[4.24, 7.53, 0.49], [1.97, 1.37, 8.47], [6.26, 8.99, 8.76], [8.11, 4.13, 0.41], [5.75, 3.57, 7.18], [6.81, 2.14, 9.49], [1.6, 3.94, 10.12], [10.09, 6.29, 9.04], [6.03, 1.34, 5.02], [9.89, 6.72, 0.8], [4.26, 7.96, 3.87], [2.9, 4.1, 7.12], [3.85, 3.25, 4.17], [0.3, 10.52, 6.78], [2.83, 0.62, 4.24], [7.76, 0.42, 7.06], [6.56, 6.29, 7.96], [5.64, 4.68, 10.41], [6.14, 9.32, 5.72], [8.41, 3.34, 3.36], [4.86, 0.38, 7.46], [8.65, 4.26, 8.47], [3.85, 3.1, 9.23], [10.03, 6.63, 3.74], [8.81, 8.43, 6.62], [7.27, 7.27, 0.22], [5.26, 5.36, 2.39], [3.5, 6.52, 8.63], [0.52, 0.76, 3.18], [2.43, 9.63, 1.82], [8.94, 9.1, 9.87], [0.51, 3.57, 7.82], [4.44, 0.54, 10.62], [0.99, 1.27, 0.4], [4.85, 6.02, 5.65], [5.25, 10.8, 2.62], [2.21, 6.13, 2.42], [3.41, 8.7, 6.51], [6.16, 2.2, 1.32], [1.51, 7.28, 10.66], [2.69, 2.9, 1.92], [1.24, 9.01, 4.27], [9.81, 9.56, 1.95], [9.07, 1.24, 1.54], [7.09, 7.96, 3.17], [0.6, 9.99, 9.66], [8.76, 0.24, 4.36], [0.8, 3.77, 4.54], [7.01, 10.21, 0.5], [0.15, 3.96, 1.48], [3.11, 9.18, 9.38], [2.08, 6.58, 5.4], [10.31, 5.55, 6.34], [8.52, 3.1, 6.08], [7.84, 5.75, 5.02], [9.82, 1.19, 8.98]], "Zn": [[4.56, 1.48, 3.74], [4.46, 9.36, 8.06], [5.83, 9.32, 3.75], [5.67, 6.25, 0.75], [10.59, 7.93, 9.98], [3.53, 4.55, 2.65], [4.41, 3.69, 5.86], [8.62, 5.8, 10.33], [1.93, 2.46, 3.82], [9.32, 7.13, 5.46], [1.1, 6.98, 3.78], [0.79, 5.82, 1.06], [1.53, 4.79, 5.97], [1.75, 9.49, 6.1], [4.96, 1.62, 8.9], [7.04, 7.99, 7.21], [3.28, 7.76, 2.15], [9.18, 10.19, 6.11], [9.21, 3.21, 1.67], [7.77, 2.05, 4.58]]}}, "density": {"method": "The volume that VASP's r²SCAN+rVV10 gave after the learned potential's quench.", "known_error": "It was 4% from the measured density (root mean square) in 45 oxide glasses and dense films.", "g_per_cm3": 5.26}, "thermal_conductivity": {"method": "Calculated by the harmonic theory of Allen and Feldman, in r²SCAN+rVV10 without spin, by our plane-wave PAW DFT code. That relaxed the cell's atoms again at its volume, to 0.003 eV/Å, and found its force constants by perturbation theory, at 500 eV and Γ. They were interpolated to 4×4×4 wavevectors, with the long-ranged forces of the Born charges. A mode's diffusivity sums its couplings to the others by the heat flux, and we gave that sum's delta function a Gaussian's standard deviation of 1 meV, which is four spacings of the lower half of the modes. The modes have Bose–Einstein statistics, and the structure is frozen at every temperature. Anharmonicity, the long free paths of sound waves, any electrons' heat and a film's interfaces are left out.", "known_error": "It usually reads low, and it failed its check on films. For about 55 bulk oxide glasses at room temperature, it gave a median 0.8 of the measured value, and 0.65 to 1.1 for eight in ten. About a quarter of those were measured as diffusivities, which we multiplied by our own heat capacities. For 19 oxide and nitride films the median was 0.8 too, but that range was 0.5 to 1.6, and it predicted the changes between one laboratory's films no better than assuming none. In–Zn and In–Ga–Zn oxides read 0.45 to 0.75, and no oxide of Hf or Zr could be checked. Other temperatures are nearly unchecked, and the cold values can be much lower still, as Si₃N₄'s was at 100 K.", "at_300_k_w_per_m_k": 0.648, "along_x_y_and_z_at_300_k_w_per_m_k": [0.655, 0.635, 0.654], "by_temperature_w_per_m_k": {"100 K": 0.411, "150 K": 0.512, "200 K": 0.576, "250 K": 0.618, "300 K": 0.648, "400 K": 0.685, "500 K": 0.705, "600 K": 0.717}}, "dielectric_response": {"method": "Perturbation theory in r²SCAN+rVV10 by our DFT code, on a shifted 2×2×2 mesh, with the ions' part from the harmonic modes at Γ. One soft mode can dominate that part in a cell.", "known_error": "These weren't themselves checked against measurements. In 356 oxide cells both constants were a median 2% above those of a method in VASP, whose static constant erred by about 25% against measured oxides. That one was 1.6 to 1.8 times too high for five of nine films with much La or Zr, and only 0.4 to 0.6 of the four highest measured constants, those of Nb₂O₅, SrTa₂O₆, LaLuO₃ and a bismuth borate.", "electronic_dielectric_constant": 3.67, "static_dielectric_constant": 11.0, "mean_born_charges_e": {"Ge": 3.27, "In": 3.14, "O": -1.91, "Zn": 2.13}}, "run_times": ["r²SCAN+rVV10 relaxation, perturbation theory with a field and Allen–Feldman sums in our DFT code (96 atoms): 555 s on 16 vCPUs (AMD EPYC)."]}